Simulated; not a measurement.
{"formula": "RaFe2F7", "space_group": "P-1", "property": "Bader charges", "method": {"name": "r²SCAN+U (U = 2.5 eV on Fe), with Bader's analysis of the density", "program": "our DFT code", "known_error": "In our tests on over 100 crystals, our DFT code's and VASP's mean charges of an element differed by 0.01 e in the median, and by about 0.3 e at most, in perchlorates, where our DFT code's match a calculation with all the electrons."}, "notes": ["Sites are numbered by element in the order of the structure's list, and are given only where an element's atoms differ by 0.05 e or more.", "A Bader charge is not an oxidation state: in a salt it's usually smaller, and in an alloy it also counts how the atoms share the space.", "Our own script averages the atoms' charges, and gives any maximum of the density on a bond between two like atoms of a non-metal or metalloid to those atoms.", "The values leave out spin–orbit coupling.", "The remaining notes are on the crystal's structure and ground state.", "Nearly all the compounds of Ra from which the hull is built are copies of like elements' compounds, so a missing competing phase is likelier than usual.", "In our tests on five chlorides and bromides, the gap in r²SCAN with a U was up to 1.5 eV too narrow. We have tested no fluoride, whose gap may be several eV too narrow.", "r²SCAN+U can choose the wrong magnetic order, or give one to a crystal that really has none.", "With a U, an order of the d orbitals can distort a crystal far more than it really does."], "structure": {"cell": {"a": 5.73, "b": 7.446, "c": 7.501, "alpha": 85.24, "beta": 69.91, "gamma": 68.74}, "sites": [["Ra", "2i", 0.2434, 0.1946, 0.3254], ["Fe", "2i", 0.1196, 0.7935, 0.0793], ["Fe", "2i", 0.3921, 0.4168, 0.6998], ["F", "2i", 0.0032, 0.586, 0.1691], ["F", "2i", 0.0188, 0.9134, 0.3185], ["F", "2i", 0.2131, 0.0327, 0.9657], ["F", "2i", 0.2428, 0.6925, 0.8147], ["F", "2i", 0.2623, 0.5328, 0.4662], ["F", "2i", 0.4843, 0.6867, 0.0646], ["F", "2i", 0.4854, 0.1643, 0.5906]], "relaxed_in": "r²SCAN+U (U = 2.5 eV on Fe)", "starting_structure": "a guess, made by putting other elements into another crystal's structure, with its cell estimated from like compounds, by learned potentials and a fit to DFT's volumes"}, "values": {"mean_charges_e": {"Ra": 1.8, "Fe": 1.86, "F": -0.79}, "charges_of_unlike_sites_e": {"Fe1": 2.12, "Fe2": 1.6, "F1": -0.76, "F2": -0.77, "F3": -0.78, "F4": -0.79, "F5": -0.83, "F6": -0.77, "F7": -0.81}, "mean_basin_volumes_Å3": {"Ra": 26.8, "Fe": 8.4, "F": 13.7}}, "ground_state": {"method": "r²SCAN+U", "program": "our DFT code", "energy_above_hull_meV_per_atom": 4, "magnetic_order": "ferrimagnetic"}, "notes_on_the_results": {"notes": ["The remaining notes are on the crystal's structure and ground state.", "The crystal's relaxation began in space group C2/c with 20 atoms in the primitive cell, and didn't keep that symmetry."]}, "run_times": {"this_property": ["Our DFT code, r²SCAN+U single point with Bader charges (40 atoms, 72 k-points, spin-polarised): 5.0 min on 16 vCPUs (Intel Xeon)."]}}